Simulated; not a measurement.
{"formula": "Dy3Tl5", "space_group": "Cmcm", "property": "relaxed structure and formation energy", "method": {"name": "r²SCAN", "program": "our DFT code", "known_error": "On compounds of trivalent lanthanides with 4f in the core in our tests, it missed measured volumes by 1.5% and five formation enthalpies by 0.1 eV per atom on average. Its competing phases and elements may have used one too. Put on one zero, their energies agreed within 0.13 meV per atom in nine of ten, but about one magnetic run in fifty ended in another state."}, "notes": ["The values with spin–orbit coupling rest on a further run, with no atom moved. All the others leave it out. In our tests on six compounds, our DFT code and VASP differed by 0.01 eV per atom on average in the coupling's effect on the formation energy. The coupling's change in the states at the Fermi level is from a coarse mesh of k-points, which in our tests left it up to 0.06 per eV per atom off.", "The hull is built from a list of measured and predicted phases of these elements, in the same method. Most of those were relaxed by a learned potential and then loosely by DFT, which in a few left the potential's cell as it was.", "The states at the Fermi level are averaged over about 0.1 eV.", "A label such as Dy1 counts that element's sites, in the structure's order.", "The formation energy is relative to hcp Dy (taken without spin, though weak 5d moments would lower it by about 20 meV per atom) and hcp Tl.", "Dy is calculated as trivalent, with its 4f electrons held in the core, so their moment and levels are left out. Its PAW file is pslibrary's, regenerated with an added f projector that was set by agreement with VASP.", "Holding 4f in the core leaves false steps in formation energy from one lanthanide to the next. The energy above the hull mostly cancels these steps. A frozen 4f shell overstates the lanthanides' contraction. In our r²SCAN tests against measured cells, insulators' volumes were typically 2% too large with Pr or Nd and 1 to 2% too small with Dy to Tm, against 0.5% too large with Y, La or Lu.", "Its values with spin–orbit coupling are our DFT code's without it, plus the changes that VASP finds in r²SCAN, since our DFT code can't add it with our PAW files that hold 4f electrons in the core."], "values": {"formation_energy_eV_per_atom": -0.409, "energy_above_hull_meV_per_atom": 0, "band_gap_eV": 0.0, "states_at_fermi_level_per_eV_per_atom": 0.48, "unenhanced_sommerfeld_coefficient_mJ_per_K2_per_mol_of_atoms": 1.12, "density_g_per_cm3": 11.88, "volume_Å3_per_atom": 26.37, "magnetic_order_without_4f_moments": "none", "formation_energy_with_spin_orbit_eV_per_atom": -0.452, "band_gap_with_spin_orbit_eV": 0.0, "states_at_fermi_level_with_spin_orbit_per_eV_per_atom": 0.47, "dimensions_of_bonding": 3, "is_polar": false, "nearest_neighbours_Å": {"Dy–Tl": 3.08, "Tl–Tl": 3.12}, "neighbours": {"Dy1": "9 Tl at 3.08 to 3.42 Å", "Dy2": "10 Tl at 3.19 to 3.53 Å", "Tl1": "5 Dy (1 at 3.13 and 4 at 3.32 Å) and 6 Tl (2 at 3.21, 2 at 3.27 and 2 at 3.28 Å)", "Tl2": "6 Dy at 3.08 to 3.37 Å and 4 Tl (2 at 3.12, 1 at 3.27 and 1 at 3.28 Å)", "Tl3": "4 Tl (2 at 3.12, 1 at 3.21 and 1 at 3.27 Å) and 6 Dy at 3.13 to 3.53 Å"}, "lowest_mixture_of_other_formulas": [{"formula": "DyTl2", "space_group": "Cmmm", "share_of_atoms": 0.562, "formation_energy_eV_per_atom": -0.369, "structure_is_from": "OQMD"}, {"formula": "Dy3Tl4", "space_group": "R-3", "share_of_atoms": 0.438, "formation_energy_eV_per_atom": -0.428, "structure_is_from": "Alexandria"}], "energy_above_that_mixture_meV_per_atom": -14}, "structure": {"cell": {"a": 9.99, "b": 8.086, "c": 10.445}, "sites": [["Dy", "4c", 0, 0.1166, 0.25], ["Dy", "8e", 0.2951, 0, 0], ["Tl", "4c", 0, 0.5042, 0.25], ["Tl", "8f", 0, 0.1963, 0.5381], ["Tl", "8g", 0.2206, 0.7926, 0.25]], "relaxed_in": "r²SCAN", "before_relaxation": {"source": "a calculated one from the Materials Project", "space_group": "Cmcm", "cell": {"a": 10.316, "b": 7.992, "c": 10.573}, "sites": [["Dy", "4c", 0, 0.1162, 0.25], ["Dy", "8e", 0.294, 0, 0], ["Tl", "4c", 0, 0.4996, 0.25], ["Tl", "8f", 0, 0.1988, 0.544], ["Tl", "8g", 0.2275, 0.7858, 0.25]]}}, "notes_on_the_results": {"notes": ["DFT reaches this structure both by itself and after a learned potential has taken the relaxation's first steps. No distortion of lower symmetry was looked for, except any that an order of spins or orbitals brings, so the crystal may be unstable against one.", "Another structure of this formula, one built by analogy with a form of Dy₃Ga₅, in space group Pnma, lies 3 meV per atom below the crystal, which counts as a tie, and has nearly the same volume.", "No lower state came from starting with parallel or opposed spins."]}, "run_times": {"relaxation_and_ground_state": ["The learned potential PET-OMat, first guess at the structure, which DFT may not use (16 atoms): 9 s on 4 vCPUs (Intel Xeon).", "Our DFT code, r²SCAN single point, 3 runs (16 atoms): from 18 s (96 k-points, light settings) to 34 s (32 k-points, spin-polarised) on 4 vCPUs (AMD EPYC), summing to 80 s.", "Our DFT code, r²SCAN single point, 9 runs: from 13 s to 29 s (both of those: 16 atoms, 96 k-points, spin-polarised, light settings) on 16 vCPUs (AMD EPYC), summing to 2.9 min.", "Our DFT code, r²SCAN relaxation, 2 runs (16 atoms): 12 s (32 k-points, 5 steps) and 19 s (96 k-points, 6 steps) on 16 vCPUs (AMD EPYC).", "Our DFT code, r²SCAN single point with band energies (16 atoms, 108 k-points, bands at 109 k-points): 20 s on 16 vCPUs (AMD EPYC)."]}}